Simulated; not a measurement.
{"material": "amorphous In₂₉Zn₂₉Sn₂₅Ga₁₇ oxide", "family": "amorphous oxide semiconductors", "design": {"base": "Zn", "second": "Ga", "second_percent": 17, "third": "Sn", "third_percent": 25, "fourth": "In", "fourth_percent": 29}, "nominal_atomic_percent": {"Ga": 6.85, "In": 11.69, "O": 59.68, "Sn": 10.08, "Zn": 11.69}, "method": "One cell of this glass, which learned potentials quenched from the melt and DFT then relaxed. One cell's values scatter about the glass's. Springs kept the hot anions from pairing. So fast a quench leaves more disorder than a real glass has, and the composition may really crystallise or unmix. VASP then calculated the cells in r²SCAN+rVV10 at one k-point, without spin. A cell counts as relaxed if no force is over 0.15 eV/Å. A learned potential proposes how the ions follow a strain or a field, and directions in which it slides are pinned. That can leave one cell's modulus a fifth too high. The moduli are Voigt's averages, an upper bound. Neighbours are counted within 1.32 times the cation's usual distance to its three nearest anions, and their means are over the cations. The mean bond length averages each kind of bond's median. The formation energy is from the elements' crystals and molecules, whose runs had their own cutoff and k-meshes, with no correction. The electrons' responses are plain r²SCAN's. ε∞ is from our DFT code, by perturbation theory on a 3×3×3 mesh, with the cells as VASP had relaxed them. The ions' part of κ is VASP's, with Born charges from a finite field at one k-point. The spectrum is VASP's, of independent electrons on a 3×3×3 mesh, with the empty bands raised by HSE06's shift. Tauc's line is fitted where α is 30,000 to 200,000 per cm, and no gap is given where it ends well below the cells' lowest transitions. The index is at 633 nm, from our DFT code's ε∞, with that spectrum's dispersion.", "check_against_measurements": {"summary": "Against measurements on dense films and bulk glasses of oxides and oxynitrides, this method's mean error, and its root-mean-square error in a change, were: density 1% low and 5% (45 cases); Young's modulus 18% low and 21% (29 cases); index 1% high and 3% (34 cases); dielectric constant κ 3% low and 37% (76 cases); Tauc gap 13% low and 23% (31 cases, and 1 with no value). Over amorphous materials of all sorts, they were 1% high and 2% for 50 bond lengths, and 1% high and 13% for 53 coordination numbers. No formation energy or thermal conductivity was compared. Those cases had ε∞ from VASP's finite field at one k-point, so the index and κ with our DFT code's ε∞ haven't been compared with measurements.", "properties": {"density": {"bar": "met", "least_change_taken_as_resolved": "12%"}, "Young's modulus": {"bar": "missed, with an error in a change of 21% (23% among films), against a bar of 11% and 64% for predicting no change", "least_change_taken_as_resolved": "26%"}, "refractive index": {"bar": "missed, with an error in a change of 4.1% among films, against a bar of 3.5% and 19% for predicting no change", "least_change_taken_as_resolved": "7%"}, "dielectric constant κ": {"bar": "missed, with an error in a change of 37% (45% among films), against a bar of 15% and 90% for predicting no change", "least_change_taken_as_resolved": "57%"}, "mean bond length": {"bar": "missed, with an error in a change of 2.7% among films, against a bar of 2% and 22% for predicting no change", "least_change_taken_as_resolved": "4%"}, "mean coordination number": {"bar": "missed, with an error in a change of 13% (15% among films), against a bar of 10% and 69% for predicting no change", "least_change_taken_as_resolved": "17%"}}}, "atoms_in_the_cell": {"Ga": 7, "In": 11, "O": 59, "Sn": 10, "Zn": 12}, "density_g_per_cm3": 6.151, "youngs_modulus_gpa": 107.305, "mean_coordination": 5.125, "mean_bond_length_angstrom": 2.056, "formation_energy_ev_per_atom": -1.726, "static_dielectric_constant": 14.869, "refractive_index": 2.142, "bulk_modulus_gpa": 108.918, "shear_modulus_gpa": 40.165, "electronic_dielectric_constant": 4.28, "hse06_gap_between_levels_at_gamma_ev": 1.966, "failures": [], "structure_from_the_learned_potential": {"cubic_cell_side_angstrom": 10.819, "positions_angstrom": {"Ga": [[4.021, 2.625, 10.125], [3.104, 7.685, 9.28], [9.101, 10.497, 8.253], [1.307, 8.562, 0.72], [4.194, 0.637, 7.893], [0.491, 8.196, 8.051], [8.673, 4.263, 6.527]], "In": [[2.219, 6.864, 3.517], [1.182, 5.492, 6.466], [1.489, 3.365, 2.047], [4.575, 1.428, 2.576], [1.82, 10.568, 3.02], [6.295, 1.776, 5.241], [6.703, 0.641, 10.486], [6.115, 8.752, 7.73], [1.543, 0.042, 9.29], [8.717, 9.058, 0.061], [6.873, 3.594, 2.101]], "O": [[6.222, 8.275, 4.279], [0.349, 3.286, 3.957], [8.644, 5.478, 5.159], [0.222, 5.046, 1.844], [3.576, 10.059, 9.138], [5.459, 1.537, 9.094], [4.795, 3.982, 8.763], [6.544, 1.453, 1.671], [2.822, 6.001, 10.157], [8.445, 3.737, 0.625], [3.061, 4.36, 5.476], [1.398, 8.507, 9.639], [2.549, 3.691, 0.246], [3.129, 5.205, 2.596], [1.749, 10.442, 0.692], [10.428, 3.946, 6.64], [5.696, 0.184, 4.069], [1.538, 1.782, 6.482], [0.088, 3.139, 9.682], [3.208, 8.13, 0.491], [9.633, 8.738, 8.847], [1.164, 9.791, 7.34], [7.767, 8.828, 2.041], [7.621, 7.479, 7.235], [5.5, 6.763, 1.219], [8.184, 0.836, 4.025], [7.321, 2.964, 6.578], [4.023, 1.226, 0.563], [3.896, 10.096, 2.505], [10.342, 8.175, 0.903], [4.702, 9.787, 6.653], [10.393, 5.928, 9.879], [2.56, 1.891, 3.141], [8.745, 6.309, 2.479], [4.92, 7.551, 8.927], [5.181, 3.776, 0.651], [7.372, 10.094, 8.835], [7.983, 4.842, 8.206], [10.684, 1.95, 1.553], [9.473, 8.461, 4.499], [2.701, 10.197, 4.92], [5.41, 2.946, 3.747], [9.42, 0.19, 6.573], [2.178, 7.269, 7.519], [7.986, 2.057, 9.33], [10.319, 6.815, 7.218], [5.802, 9.659, 0.267], [4.621, 1.866, 6.556], [8.597, 3.445, 3.407], [3.552, 7.631, 4.856], [1.914, 4.34, 8.035], [0.604, 6.095, 4.548], [8.64, 0.282, 0.542], [6.151, 5.309, 3.303], [10.361, 0.652, 9.272], [2.842, 1.751, 8.835], [7.845, 7.172, 10.339], [0.048, 0.276, 4.03], [1.318, 8.478, 2.655]], "Sn": [[6.629, 3.244, 8.483], [3.849, 10.032, 0.433], [9.806, 1.849, 3.371], [8.827, 6.668, 8.672], [4.065, 5.403, 0.823], [6.825, 7.116, 2.79], [1.236, 4.764, 9.853], [9.929, 5.009, 3.638], [4.549, 9.389, 4.45], [9.514, 2.085, 10.683]], "Zn": [[7.196, 10.611, 2.607], [9.022, 10.172, 4.936], [0.526, 2.684, 7.8], [9.869, 8.137, 2.723], [4.51, 4.678, 4.176], [9.391, 5.471, 0.716], [2.707, 8.825, 6.39], [8.834, 7.289, 5.761], [2.093, 2.681, 4.934], [5.975, 7.782, 10.511], [0.583, 0.238, 5.998], [3.564, 3.46, 7.236]]}}, "structure_relaxed_by_dft": {"cubic_cell_side_angstrom": 10.8, "positions_angstrom": {"Ga": [[3.997, 2.614, 10.098], [3.109, 7.682, 9.242], [9.074, 10.486, 8.24], [1.301, 8.524, 0.726], [4.178, 0.635, 7.852], [0.478, 8.175, 8.036], [8.671, 4.236, 6.528]], "In": [[2.216, 6.845, 3.497], [1.18, 5.481, 6.451], [1.496, 3.368, 2.04], [4.57, 1.433, 2.568], [1.807, 10.563, 3.006], [6.295, 1.787, 5.224], [6.69, 0.633, 10.467], [6.094, 8.741, 7.699], [1.533, 0.026, 9.277], [8.717, 9.036, 0.083], [6.865, 3.604, 2.095]], "O": [[6.221, 8.278, 4.296], [0.348, 3.28, 3.954], [8.632, 5.455, 5.159], [0.235, 5.054, 1.839], [3.576, 10.008, 9.128], [5.443, 1.532, 9.071], [4.781, 3.992, 8.759], [6.535, 1.458, 1.657], [2.81, 6.001, 10.135], [8.442, 3.743, 0.625], [3.046, 4.378, 5.457], [1.39, 8.487, 9.626], [2.551, 3.679, 0.233], [3.121, 5.185, 2.579], [1.736, 10.415, 0.696], [10.431, 3.923, 6.643], [5.682, 0.191, 4.068], [1.55, 1.75, 6.458], [0.106, 3.126, 9.671], [3.204, 8.098, 0.517], [9.602, 8.721, 8.848], [1.142, 9.775, 7.329], [7.762, 8.816, 2.054], [7.597, 7.463, 7.228], [5.498, 6.759, 1.235], [8.152, 0.858, 4.022], [7.305, 2.948, 6.585], [4.012, 1.218, 0.561], [3.886, 10.076, 2.505], [10.324, 8.101, 0.903], [4.685, 9.795, 6.638], [10.38, 5.919, 9.845], [2.557, 1.889, 3.132], [8.732, 6.3, 2.489], [4.931, 7.522, 8.905], [5.187, 3.78, 0.647], [7.335, 10.088, 8.806], [7.968, 4.83, 8.209], [10.671, 1.949, 1.549], [9.472, 8.448, 4.509], [2.682, 10.187, 4.906], [5.403, 2.953, 3.733], [9.38, 0.194, 6.551], [2.178, 7.254, 7.493], [7.973, 2.051, 9.317], [10.295, 6.793, 7.199], [5.799, 9.633, 0.28], [4.613, 1.889, 6.528], [8.576, 3.443, 3.403], [3.548, 7.621, 4.835], [1.928, 4.337, 8.018], [0.603, 6.091, 4.539], [8.637, 0.276, 0.55], [6.15, 5.314, 3.323], [10.342, 0.654, 9.255], [2.82, 1.719, 8.815], [7.847, 7.134, 10.347], [0.027, 0.263, 4.009], [1.298, 8.471, 2.671]], "Sn": [[6.613, 3.242, 8.485], [3.845, 10.005, 0.439], [9.783, 1.851, 3.359], [8.808, 6.653, 8.661], [4.066, 5.407, 0.81], [6.825, 7.113, 2.808], [1.234, 4.758, 9.83], [9.914, 4.999, 3.634], [4.537, 9.383, 4.444], [9.502, 2.089, 10.662]], "Zn": [[7.172, 10.596, 2.598], [8.972, 10.155, 4.911], [0.571, 2.658, 7.795], [9.891, 8.112, 2.74], [4.502, 4.675, 4.166], [9.372, 5.503, 0.71], [2.664, 8.805, 6.349], [8.803, 7.271, 5.748], [2.101, 2.676, 4.928], [5.986, 7.76, 10.495], [0.564, 0.227, 5.969], [3.591, 3.501, 7.204]]}}, "run_times": ["r²SCAN response to a field in our DFT code, 4 runs (97 to 104 atoms): 27 to 34 s each on one H100."]}